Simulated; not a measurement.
{"formula": "TaV2Al", "space_group": "P4/mmm", "property": "electric field gradients and quadrupole couplings", "method": {"name": "r²SCAN", "program": "dft", "known_error": "In our tests on 74 crystals, none a known magnet or with a U, 83 quadrupole couplings lay typically 10% from the measured ones, but small ones can be far off, and in four salts with nearly degenerate d orbitals Fe's Mössbauer splittings were mostly 1.6 to 3 times too large."}, "notes": ["The gradients are for atoms at rest. Vzz is the tensor's principal value of largest size. A coupling is the size of eQVzz/h, for the isotope's tabulated quadrupole moment Q (Stone, IAEA, INDC(NDS)-0833, 2021).", "Spin–orbit coupling is left out, which can move the gradients at and beside Ta. In our tests it moved some heavy elements' by next to nothing, and Bi's in Bi₂Se₃ by over half.", "The gradients are those of the magnetic state, whose order, uneven filling of the orbitals or slight distortion can give a site a gradient or an asymmetry that the structure's symmetry forbids. Where it makes a site's atoms differ, the largest is given. An NQR line leaves out the hyperfine field of that order, which would split it.", "The remaining notes are on the crystal's structure and ground state.", "r²SCAN can give a metal moments that are too large, or that the real one lacks, and can choose the wrong order.", "r²SCAN's large moments on V made several metals' volumes over 5% too large in our tests."], "caution": "Some of these results are doubtful; see the notes after them.", "structure": {"cell": {"a": 4.351, "c": 3.27}, "sites": [["Ta", "1a", 0, 0, 0], ["V", "2e", 0, 0.5, 0.5], ["Al", "1c", 0.5, 0.5, 0]], "relaxed_in": "r²SCAN", "starting_structure": "a calculated one from the Alexandria database"}, "values": {"sites": {"Ta": {"Vzz_1e21_V_per_m2": -16.2, "asymmetry": 0.0, "isotope": "181Ta", "quadrupole_coupling_size_MHz": 1239, "highest_NQR_line_MHz": 266}, "V": {"Vzz_1e21_V_per_m2": -2.85, "asymmetry": 0.9, "isotope": "51V", "quadrupole_coupling_size_MHz": 3.58, "highest_NQR_line_MHz": 0.7}, "Al": {"Vzz_1e21_V_per_m2": 1.35, "asymmetry": 0.0, "Vzz_axis": "along c", "isotope": "27Al", "quadrupole_coupling_size_MHz": 4.79, "highest_NQR_line_MHz": 1.44}}}, "ground_state": {"method": "r²SCAN", "program": "dft", "energy_above_hull_meV_per_atom": 69, "magnetic_order": "antiferromagnetic"}, "notes_on_the_results": {"notes": ["By Löwdin's projections, Al's p orbital along the axis of Vzz holds 0.80 electrons, and the two across it 0.95 each on average. These counts move charge from anions to cations, so they compare only between sites with like neighbours, and to about 0.03 electron. In our tests an imbalance of under 0.2 electron followed the gradient poorly.", "At Ta and V, a coarser mesh of k-points may change the gradient by up to a quarter, or by 0.04 × 10²¹ V/m² where it is small.", "Where the asymmetry is near 1, Vzz's sign and axis say little.", "The remaining notes are on the crystal's structure and ground state.", "The crystal lies 69 meV per atom above another structure of this formula, one built by analogy with a form of Mn₂TaAl, in space group Fm-3m."]}, "run_times": {"this_property": ["r²SCAN single point with electric field gradients, 2 runs (8 atoms, spin-polarised): 16 s (1,536 k-points) and 24 s (3,136 k-points) on 16 vCPUs (AMD EPYC).", "r²SCAN single point (8 atoms, 720 k-points, spin-polarised): 35 s on 4 vCPUs (AMD EPYC).", "Together these used 13 vCPU-minutes."]}}